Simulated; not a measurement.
{"formula": "FrNaHgSe2", "space_group": "Cmme", "property": "spin–orbit splittings at the band edges", "method": {"name": "r²SCAN with spin–orbit coupling", "program": "dft", "known_error": "In our tests on 11 semiconductors with no atom heavier than tellurium, r²SCAN's split-off energies were typically 5% under the measured ones (in Carrier and Wei, arXiv:cond-mat/0403409), while its gaps are usually too narrow, and its spin splittings have had only one test against measurement (Sakano et al., arXiv:1205.3005)."}, "notes": ["The bands, and so the gap, were made self-consistent with spin–orbit coupling, with no atom moved.", "The crystal has an inversion, which with time reversal keeps every level twofold, so no band's spins are split.", "Coordinates of k are in the reciprocal axes of the conventional cell.", "The remaining notes are on the crystal's structure and ground state.", "Nearly all the compounds of Fr from which the hull is built are copies of like elements' compounds, so a missing competing phase is likelier than usual.", "The gap in r²SCAN+rVV10 is typically 20 to 30% too narrow, by our tests."], "values": {"r²SCAN_gap_without_the_coupling_eV": 2.29, "r²SCAN_gap_with_the_coupling_eV": 2.23, "valence_top_at": "near k = (0.39, 1, 0.5)", "conduction_bottom_at": "Γ", "valence_spin_splitting_meV": 0, "valence_spin_splitting_coefficient_α_eV_Å": 0, "conduction_spin_splitting_meV": 0, "conduction_spin_splitting_coefficient_α_eV_Å": 0}, "structure": {"cell": {"a": 6.697, "b": 15.258, "c": 6.506}, "sites": [["Fr", "4g", 0, 0.25, 0.2624], ["Na", "4a", 0.25, 0, 0], ["Hg", "4d", 0, 0, 0.5], ["Se", "8m", 0, 0.116, 0.7601]], "relaxed_in": "r²SCAN+rVV10", "starting_structure": "a guess, made by putting other elements into another crystal's structure, with its cell estimated from like compounds, by learned potentials and a fit to DFT's volumes"}, "ground_state": {"method": "r²SCAN+rVV10", "program": "dft", "energy_above_hull_meV_per_atom": 0, "magnetic_order": "none"}, "notes_on_the_results": {"notes": ["Without the coupling, neither edge is a threefold level that lies clear of the other bands, so no split-off energy is given."]}, "run_times": {"this_property": ["r²SCAN single point, 2 runs (10 atoms): 12 s (36 k-points) and 19 s (120 k-points) on 4 vCPUs (Intel Xeon).", "r²SCAN single point with band energies, 3 runs (10 atoms, 36 k-points): from 23 s (bands at 29 k-points) to 29 s (bands at 15 k-points) on 4 vCPUs (Intel Xeon), summing to 77 s.", "r²SCAN+SOC single point with band energies (10 atoms, 36 k-points, with a search for the band edges over many further k-points): 6.5 min on 16 vCPUs (Intel Xeon).", "Together these used 1.9 vCPU-hours."]}}